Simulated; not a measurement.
{"property": "core-level binding energies and their shifts (XPS)", "surface": "bare CoSi₂(111), ending in a Si–Co–Si trilayer", "species": "GaCl3 (gallium trichloride), adsorbed whole. Its Ga is bonded to 1 Co of the surface; 2 of its Cl are each bonded to 1 Si of the surface.", "structure_from": "r²SCAN+rVV10 in our DFT code relaxed it, after a search with a learned potential. It's the lowest structure found in which the adsorbate stays whole, but the search also met a lower product of a reaction. In that functional it lies at -2.27 eV from the clean slab and the free adsorbate.", "series": ["Core levels after adsorption of the compounds MCl3 on bare CoSi₂(111), ending in a Si–Co–Si trilayer, changing the central atom M", "Core levels after adsorption of GaCl3 on bare silicides and aluminides, changing the compound"], "slab": "The slab was cut from the bulk crystal, with 3 Si–Co–Si trilayers. The lowest is held at the bulk's places. Here its cell has 54 Si, 27 Co, Ga and 3 Cl in all, on 1.10 nm², which makes 0.91 of the added species per nm².", "definition": "A binding energy is the energy that takes one electron out of that atom's core shell, with the other electrons relaxed and the nuclei held, as in the main line of an X-ray photoelectron spectrum (XPS). It counts from the Fermi level. For a shift from a gas, the clean face's work function is added. A shift is this line less the other, so that a positive one is a higher binding energy. Its initial-state part is the change in the depth of the shell's Kohn–Sham level without a hole, and its final-state part is the rest, which is negative where the hole is better screened. Satellites, multiplets and vibrations are left out.", "method": "Plane-wave PAW DFT in VASP 6.6.1, in r²SCAN, RPBE and PBEsol, all on that one structure, with a cutoff of 450 eV, real-space projectors, Gaussian smearing of 0.15 eV, a shifted 3×3 mesh, and the Coulomb kernel cut off across the vacuum. The PAW files are Si_GW, Co, Ga_d and Cl_GW. Each energy is the difference of two self-consistent total energies, with and without the hole (ΔSCF). The hole is spherical and has no spin, and the rest of the core is frozen. The runs have no spin. The electron goes to the Fermi level. Our own classical correction, for a charge and its mirror image with the calculated dipole, takes out the repulsion of the hole's periodic images. Charges are Bader's, from critic2, and count the hole's own. They're only a rough guide to a shift, since a hole makes its atom's basin swell, and the border between two atoms of one element moves easily. So a species' gain of Bader electrons overstates what the hole draws from the slab, most of all where its atom is bonded to the surface. A bond here is a distance within about 0.4 Å of the sum of two covalent radii.", "scale": "The calculation gives only differences, so each functional is made to match one measured line of each element, which no shift depends on: Ga 2p3/2 at 1116.4 eV from the Fermi level in gallium (as given by the X-Ray Data Booklet); Cl 2p3/2 at 207.39 eV in HCl gas (as given by Beach, 1985); Co 2p3/2 at 778.06 eV from the Fermi level in CoTe₂ (as given by Shelke et al., 2025); Si 2p3/2 at 107.1 eV in SiH4 gas (our estimate from the 107.3 eV that Ozaki et al., 2016 give for Si 2p, which we take for the doublet's centre).", "known_errors": "Our lab check was on faces of metals, clean and with atoms or small molecules. r²SCAN missed 19 measured shifts of the substrate's own top atoms by 0.07 eV on average, or 20% of their mean size (RPBE by 0.06 eV and PBEsol by 0.06 eV), and by 0.1 at most, and had the right sign in 15 of the 15 of 0.2 eV or more. It missed 34 binding energies by 0.20 eV on average, or 0.05% (RPBE by 0.26 eV and PBEsol by 0.27 eV), and by 0.7 at most. In a change of those from one species or surface to another it missed by 0.29 eV, or 23% of the changes' mean size. That met our own marks. It had no case like this one, with such a species on this sort of substrate, so these values' errors may be larger. The scale of Ga and Co is set in a metallic crystal, and carries over to other materials less well. On such scales r²SCAN's binding energies of gases were off from measurements by -0.1 to +0.1 eV for Sn, -1.2 to -0.3 eV for Ti, -1.1 to -0.3 eV for Cr, +0.3 to +0.4 eV for Fe and +0.2 to +0.9 eV for Co (at most 0.3%), and no other element was tested. A distance between such a line and another element's has that error too, and shifts between like compounds should be surer. On the molecules by which we chose the PAW files, r²SCAN's shifts differed on average from those of all-electron PySCF, whose whole core relaxes, by 0.04 eV for Ga (2%; 4 molecules; 0.29 eV in the final-state part alone), 0.09 eV for Cl (3%; 7 molecules; 0.03 eV in the final-state part alone), 0.04 eV for Co (5%; 2 molecules; 0.17 eV in the final-state part alone) and 0.18 eV for Si (7%; 6 molecules; 0.11 eV in the final-state part alone). In tests on Al, Cu or Ru, a line moved by 0.02 eV on average and 0.07 at most with the holes twice as far apart, at the same coverage (6 holes, in PBEsol); by 0.01 eV on average and 0.02 at most with a finer k-mesh (6 holes, in PBEsol); by 0.04 eV on average and 0.14 at most with a cutoff of 600 eV and exact projectors (6 holes, in r²SCAN). At the top of a tall species the holes' distance moved one by 0.11 eV. No thicker slab of a metal was tested. No shift of a surface species from a free molecule was checked against measurements, and such a one also has the error of the face's vacuum level. The lines are for this coverage, and include the field of the species in the other cells. In three PBEsol tests outside metals, a quarter of the coverage moved a line by 0.14 to 0.37 eV, or 14 to 27% of the species' change to the vacuum level. A line also depends on its structure: bonds 0.02 Å shorter moved one molecule's Hf 4f by 0.22 eV.", "doubts_on_the_structure": ["It counts as whole, but has 2 Ga–Cl bonds stretched by over 18%, and so has gone part of the way to a reaction."], "substrate": {"about": "Its own lines are of a hole in a supercell of 81 atoms of the bulk crystal, at the slab's calculated lattice. The scales' crystals have lattices of their own, so even a pure metal's line can differ a little from the one that sets its scale.", "binding_energy_eV": {"Co 2p3/2": {"r²SCAN": 778.54, "RPBE": 778.61, "PBEsol": 778.59}, "Si 2p3/2": {"r²SCAN": 99.39, "RPBE": 99.5, "PBEsol": 99.58}}, "clean_face's_work_function_eV": {"r²SCAN": 5.29, "RPBE": 5.06, "PBEsol": 5.2}, "work_function_with_the_species_in_r²SCAN_eV": 5.47}, "lines": [{"line": "Ga 2p3/2", "atom": "Ga1", "which_is": "Ga in GaCl3, bonded to 3 Cl, and to Co of the surface", "atoms_like_it_with_itself": 1, "bond_lengths_ang": {"Cl": [2.13, 2.5, 2.51], "surface Co": [2.3]}, "height_over_the_clean_face's_outermost_heavy_atom_ang": 1.8, "binding_energy_eV": {"r²SCAN": 1117.47, "RPBE": 1117.35, "PBEsol": 1117.32}, "in_r²SCAN": {"bader_charge_without_and_with_the_hole_e": [1.07, 1.12], "species'_gain_of_bader_electrons_with_the_hole": 0.85, "correction_for_the_hole's_images_already_included_eV": -0.01}}, {"line": "Cl 2p3/2", "atom": "Cl2", "which_is": "Cl in GaCl3, bonded to Ga, and to Si of the surface", "atoms_like_it_with_itself": 2, "bond_lengths_ang": {"Ga": [2.51], "surface Si": [2.23]}, "height_over_the_clean_face's_outermost_heavy_atom_ang": 2.2, "binding_energy_eV": {"r²SCAN": 198.69, "RPBE": 198.71, "PBEsol": 198.73}, "in_r²SCAN": {"bader_charge_without_and_with_the_hole_e": [-0.69, -0.07], "species'_gain_of_bader_electrons_with_the_hole": 0.49, "correction_for_the_hole's_images_already_included_eV": -0.02}}, {"line": "Cl 2p3/2", "atom": "Cl3", "which_is": "Cl in GaCl3, bonded to Ga", "atoms_like_it_with_itself": 1, "bond_lengths_ang": {"Ga": [2.13]}, "height_over_the_clean_face's_outermost_heavy_atom_ang": 3.6, "binding_energy_eV": {"r²SCAN": 198.45, "RPBE": 198.51, "PBEsol": 198.51}, "in_r²SCAN": {"bader_charge_without_and_with_the_hole_e": [-0.55, 0.07], "species'_gain_of_bader_electrons_with_the_hole": 0.58, "correction_for_the_hole's_images_already_included_eV": -0.13}}, {"line": "Co 2p3/2", "atom": "Co4", "which_is": "surface Co bonded to 7 Si, and to Ga of the species", "atoms_like_it_with_itself": 1, "bond_lengths_ang": {"Si": "2.28 to 2.37", "species Ga": [2.3]}, "height_over_the_clean_face's_outermost_heavy_atom_ang": -0.5, "binding_energy_eV": {"r²SCAN": 778.66, "RPBE": 778.7, "PBEsol": 778.69}, "shifts": [{"from": "the substrate's own line", "eV": {"r²SCAN": 0.12, "RPBE": 0.09, "PBEsol": 0.1}, "initial-state_part_in_r²SCAN_eV": 0.18, "final-state_part_in_r²SCAN_eV": -0.06}], "in_r²SCAN": {"bader_charge_without_and_with_the_hole_e": [-1.12, -0.83], "correction_for_the_hole's_images_already_included_eV": 0.0}}, {"line": "Si 2p3/2", "atom": "Si5", "which_is": "surface Si bonded to 3 Co and 2 Si, and to Cl of the species", "atoms_like_it_with_itself": 2, "bond_lengths_ang": {"Co": [2.25, 2.29, 2.29], "Si": [2.56, 2.57], "species Cl": [2.23]}, "height_over_the_clean_face's_outermost_heavy_atom_ang": 0.0, "binding_energy_eV": {"r²SCAN": 99.69, "RPBE": 99.76, "PBEsol": 99.85}, "shifts": [{"from": "the substrate's own line", "eV": {"r²SCAN": 0.3, "RPBE": 0.26, "PBEsol": 0.27}, "initial-state_part_in_r²SCAN_eV": 0.35, "final-state_part_in_r²SCAN_eV": -0.05}], "in_r²SCAN": {"bader_charge_without_and_with_the_hole_e": [0.88, -0.05], "correction_for_the_hole's_images_already_included_eV": 0.0}}], "agreement_of_the_functionals": {"shifts_whose_sign_they_agree_on": 1, "shifts_whose_sign_they_disagree_on": 0, "other_shifts_within_0.1_eV_of_zero_in_one_or_more": 1, "their_mean_span": "0.03 eV, or 16% of the shifts' mean size"}, "clean_face's_top_atoms'_binding_energies_in_r²SCAN_eV": ["Si bonded to 3 Co and 3 Si, 0.0 Å deep: 98.54", "Co bonded to 7 Si, 0.7 Å deep: 778.24", "Si bonded to 4 Co and 3 Si, 1.4 Å deep: 99.23", "Si bonded to 4 Co, 2.9 Å deep: 99.33"], "structure": {"about": "In Å, with z along the outward normal. The atoms with lines are numbered, and the rest of the species and the slab's nearest atoms follow.", "cell_ang": [[11.259, 0.0, 0.0], [-5.629, 9.75, 0.0], [0.0, 0.0, 22.0]], "atoms": ["Ga1 0.00 0.00 0.00", "Cl2 0.39 2.44 0.42", "Cl3 -0.92 -0.51 1.85", "Co4 0.09 0.04 -2.30", "Si5 2.03 -1.06 -1.78", "Cl 2.29 -0.90 0.43", "Si 0.11 2.27 -1.79", "Co 1.98 -3.20 -2.49", "Si -1.83 -1.07 -1.77", "Co 3.87 0.05 -2.55", "Si 1.95 1.11 -3.14", "Si -1.77 1.12 -3.21", "Si 0.09 -2.11 -3.21", "Si 0.11 0.05 -4.67", "Si 3.88 -2.13 -3.20", "Co 2.00 3.31 -2.55"]}, "run_times": ["the ground state of a slab in VASP, in PBEsol and then RPBE and then r²SCAN (85 atoms): 1,508 s on 16 vCPUs (AMD EPYC).", "a core hole of a slab in VASP, in PBEsol and then RPBE and then r²SCAN, 5 runs (85 atoms): 1,116 to 2,153 s each on 16 vCPUs (AMD EPYC)."]}